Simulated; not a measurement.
{"material": "amorphous SiO₂/largely crystalline HfO₂ with an oxide layer of 50% Ga and 50% Lu", "family": "dipole layers between amorphous silica and largely crystalline hafnia", "design": {"dopant": "Ga", "codopant": "Lu", "share": 50}, "added_cations_1e14_per_cm2": {"Ga": 3.63, "Lu": 3.63}, "method": "Learned potentials made this structure. NEP89 quenched the two films, and PET-MAD relaxed them, and then, with every mass set to 25 u, melted the middle of the stack at 5000 K, held it at 3200 K for 4.5 ps, cooled it to 1400 K in 9 ps and then to 100 K, and relaxed it. r²SCAN at 500 eV (PAW, Γ point, dipole correction) then relaxed it for up to 12 steps, towards 0.12 eV/Å. Atoms tagged 0 stayed where the potentials put them, and those tagged 2 moved as one body. The undoped stacks' and crystalline oxides' values were calculated beforehand in the DFT code, with the same PAW files. A threshold shift is the vacuum step of a blank, which is the same stack with a layer of HfO₂, less this stack's.", "check_against_measurements": "This method missed its check: for six elements, differences between mean shifts were 0.32 V off, where 0.25 was allowed and predicting no change gives 0.44. That supports a large change's direction, and not its size. The other quantities are unchecked. No measured shift was compared for Ga. No measured shift was compared for Lu.", "limits": "There is no silicon channel, gate metal or fixed charge, and the layer was put at the interface by hand. The potentials have no explicit long-range electrostatics. PET-MAD's energies favour large dipoles more than r²SCAN's do, so it probably exaggerates differences between layers. The slab's free faces can set its gap. The melt's height is fixed by an assumed volume for each oxide, which the added thickness mostly repeats.", "note": "This is one small glass. Its step scatters from glass to glass by 0.6 to 1.2 V, depending on the layer, so only the mean of many is a prediction. A state's shares are as the DFT code divides it among the atoms, and another division would give other shares.", "zero_of_the_shifts": "The blank only adds HfO₂ to HfO₂, which should shift nothing, yet its vacuum step lies 0.26 ± 0.05 V from that of the stack with no layer, for an unknown cause. So the zero of these shifts is unsure by about that much, and those from the blank were mostly more negative than the measured ones.", "threshold_shift_of_all_cells_V": {"mean": 0.022, "standard_error": 0.071, "cells": 127, "mean_from_the_stack_with_no_layer": 0.288}, "r2SCAN": {"vacuum_step_hafnia_less_silica_eV": -1.47, "slab_gap_eV": 3.747, "highest_filled_state_shares": {"Si": 0.02, "O": 0.93, "Hf": 0.02, "Lu": 0.03, "Ga": 0.01}, "lowest_empty_state_shares": {"Si": 0.0, "O": 0.4, "Hf": 0.59, "Lu": 0.0, "Ga": 0.0}, "threshold_shift_V": -0.395, "largest_force_left_eV_per_angstrom": 0.117, "dopants": {"Ga": {"effective_coordination_number": 4.09, "oxygen_bond_angstrom": 1.856, "share_of_its_oxygens_on_Si": 0.38, "share_of_its_oxygens_on_Hf": 0.56}, "Lu": {"effective_coordination_number": 4.79, "oxygen_bond_angstrom": 2.182, "share_of_its_oxygens_on_Si": 0.67, "share_of_its_oxygens_on_Hf": 0.33}}, "Si_O_Si_bridges": 40, "oxygens_on_one_Si": 16, "O_O_bonds": 0}, "structure_from_the_learned_potentials": {"cell_angstrom": [10.5, 10.5, 29.0], "elements": "Si O O O O Si O Si O O O O O O O O Si O O O O Si Si O Si Si Si Si O O O O O O O O O Si O O O Si Si O O O Si O Si Si Si Si O O Si O O O O O O O Si Si O O Si Si O Si O O O O O O O Hf O O O O O O Hf Hf Hf Hf Hf Hf Hf O O Hf Hf Hf Hf Hf Hf Hf Hf Hf Hf O O O O O Hf O O O Hf O O Hf O O O O O O O O O O O O O Hf O O Hf O O O O O Hf O O O O O O Lu Lu O O Ga O Lu O O Lu O O O Ga Ga O O Ga O", "tags": "00000110011001011111111110001000100000011011111001110100100101001111111022111212111212111222212111111221221221112122111222122212221122221112211211111111111111111111", "positions_angstrom": [[9.438, 1.567, 7.454], [3.667, 6.087, 7.613], [10.252, 8.343, 5.833], [7.912, 2.169, 7.607], [0.241, 3.894, 8.735], [0.296, 4.369, 12.648], [3.904, 8.791, 13.884], [0.986, 3.529, 7.362], [6.335, 0.138, 7.368], [6.995, 6.123, 11.693], [5.723, 0.861, 11.696], [3.45, 8.221, 9.137], [4.907, 9.695, 5.476], [1.22, 2.051, 10.807], [9.073, 8.654, 8.333], [1.785, 3.553, 12.741], [2.921, 2.607, 16.606], [7.492, 1.458, 13.705], [10.175, 4.579, 11.181], [7.977, 10.1, 11.756], [1.473, 6.035, 10.039], [6.213, 7.106, 10.776], [8.848, 3.873, 14.922], [0.732, 5.772, 13.374], [0.117, 5.222, 9.728], [6.342, 1.71, 7.723], [2.511, 9.424, 8.546], [1.383, 8.343, 6.037], [1.616, 8.236, 12.707], [2.467, 2.821, 7.484], [5.47, 8.047, 7.417], [5.261, 2.635, 6.907], [8.761, 2.451, 15.817], [9.355, 0.16, 6.673], [1.267, 4.969, 6.687], [10.402, 2.577, 6.598], [9.43, 6.233, 9.073], [3.481, 10.419, 5.888], [10.253, 1.352, 8.848], [1.775, 10.237, 9.689], [5.102, 6.464, 9.725], [2.72, 5.62, 6.367], [5.321, 8.389, 13.302], [6.043, 3.456, 11.593], [5.826, 1.932, 9.292], [6.328, 9.667, 13.639], [2.38, 2.197, 11.925], [7.583, 8.795, 6.088], [6.082, 9.27, 6.553], [5.366, 2.236, 10.857], [6.887, 0.368, 12.665], [8.813, 7.638, 9.53], [2.229, 6.995, 5.603], [10.398, 10.46, 11.387], [9.071, 9.065, 6.744], [2.196, 9.582, 5.318], [10.264, 0.541, 17.687], [1.453, 8.596, 7.643], [3.56, 4.339, 5.7], [7.221, 7.84, 9.757], [3.37, 10.364, 7.528], [9.577, 8.091, 10.865], [4.518, 7.212, 8.426], [3.714, 2.834, 6.387], [5.206, 8.126, 11.656], [7.359, 4.485, 14.682], [9.375, 9.299, 11.912], [7.805, 1.149, 15.302], [2.488, 0.952, 12.935], [0.565, 0.76, 10.14], [3.735, 2.417, 11.073], [3.457, 1.497, 5.457], [0.335, 9.81, 21.655], [3.84, 2.036, 21.864], [0.232, 3.594, 17.954], [9.522, 7.662, 15.966], [2.067, 0.594, 19.524], [7.338, 0.564, 23.244], [5.502, 3.38, 20.001], [7.334, 9.81, 21.657], [3.587, 3.166, 18.057], [5.685, 5.956, 19.691], [2.052, 3.491, 20.099], [5.586, 6.971, 23.675], [7.166, 4.566, 19.526], [3.838, 0.562, 23.243], [9.33, 2.129, 18.352], [7.181, 10.371, 19.513], [2.235, 7.327, 18.315], [2.086, 8.401, 22.14], [9.087, 3.154, 22.16], [9.085, 4.528, 23.629], [2.088, 1.714, 23.679], [9.161, 7.579, 18.048], [5.587, 8.401, 22.14], [0.382, 10.014, 19.525], [0.453, 7.594, 14.436], [5.551, 2.241, 17.562], [5.552, 7.482, 18.37], [3.829, 4.628, 19.504], [3.698, 10.044, 19.584], [7.336, 5.821, 23.254], [3.836, 5.821, 23.254], [3.86, 8.693, 18.042], [9.086, 6.97, 23.675], [5.585, 9.775, 23.607], [5.613, 8.801, 20.022], [2.084, 4.528, 23.629], [5.588, 3.153, 22.161], [1.683, 6.508, 15.774], [8.354, 6.021, 18.881], [9.15, 0.657, 19.859], [0.336, 5.82, 23.253], [1.254, 9.451, 14.978], [3.835, 4.561, 21.675], [0.338, 0.564, 23.243], [9.099, 3.54, 19.969], [5.268, 0.665, 18.959], [2.198, 5.928, 19.793], [0.336, 4.562, 21.673], [5.586, 4.529, 23.628], [7.337, 4.563, 21.674], [2.102, 8.549, 20.008], [0.337, 2.039, 21.864], [9.09, 9.773, 23.608], [2.085, 6.97, 23.673], [6.154, 7.228, 14.02], [3.837, 7.284, 21.858], [0.336, 7.284, 21.856], [9.087, 8.4, 22.14], [7.404, 1.795, 18.535], [0.84, 8.837, 17.777], [2.089, 3.153, 22.16], [9.088, 1.713, 23.682], [7.336, 7.284, 21.857], [7.339, 2.039, 21.865], [6.657, 6.941, 16.721], [6.476, 4.119, 17.55], [0.533, 4.688, 19.632], [5.59, 1.713, 23.682], [2.088, 9.776, 23.608], [3.917, 6.15, 17.967], [9.485, 8.448, 19.851], [3.832, 9.809, 21.655], [9.383, 8.565, 13.383], [2.777, 7.043, 11.302], [2.85, 5.18, 14.369], [8.549, 10.265, 15.477], [4.344, 2.381, 15.909], [0.696, 4.968, 16.606], [9.606, 4.968, 15.791], [7.73, 8.383, 15.065], [0.402, 6.212, 18.106], [2.026, 3.804, 15.919], [5.863, 4.974, 13.006], [7.448, 8.913, 18.168], [3.798, 5.742, 12.536], [4.782, 5.036, 15.027], [1.012, 10.335, 16.545], [6.239, 5.248, 16.051], [9.676, 3.601, 13.545], [6.491, 1.172, 16.192], [2.403, 9.751, 13.496], [2.185, 1.192, 16.667]]}, "structure_after_r2SCAN": {"cell_angstrom": [10.5, 10.5, 29.0], "elements": "Si O O O O Si O Si O O O O O O O O Si O O O O Si Si O Si Si Si Si O O O O O O O O O Si O O O Si Si O O O Si O Si Si Si Si O O Si O O O O O O O Si Si O O Si Si O Si O O O O O O O Hf O O O O O O Hf Hf Hf Hf Hf Hf Hf O O Hf Hf Hf Hf Hf Hf Hf Hf Hf Hf O O O O O Hf O O O Hf O O Hf O O O O O O O O O O O O O Hf O O Hf O O O O O Hf O O O O O O Lu Lu O O Ga O Lu O O Lu O O O Ga Ga O O Ga O", "tags": "00000110011001011111111110001000100000011011111001110100100101001111111022111212111212111222212111111221221221112122111222122212221122221112211211111111111111111111", "positions_angstrom": [[9.438, 1.567, 7.454], [3.667, 6.087, 7.613], [10.252, 8.343, 5.833], [7.912, 2.169, 7.607], [0.241, 3.894, 8.735], [0.455, 4.383, 12.569], [4.027, 8.799, 13.873], [0.986, 3.529, 7.362], [6.335, 0.138, 7.368], [7.104, 6.158, 11.579], [5.755, 0.872, 11.682], [3.45, 8.221, 9.137], [4.907, 9.695, 5.476], [1.271, 2.066, 10.761], [9.073, 8.654, 8.333], [1.94, 3.592, 12.625], [3.156, 2.607, 16.365], [7.678, 1.481, 13.546], [10.229, 4.612, 11.159], [7.98, 10.034, 11.666], [1.502, 6.025, 9.946], [6.256, 7.152, 10.735], [9.035, 3.897, 14.804], [0.895, 5.791, 13.28], [0.127, 5.234, 9.692], [6.342, 1.71, 7.723], [2.511, 9.424, 8.546], [1.383, 8.343, 6.037], [1.772, 8.24, 12.563], [2.467, 2.821, 7.484], [5.47, 8.047, 7.417], [5.261, 2.635, 6.907], [8.925, 2.485, 15.702], [9.355, 0.16, 6.673], [1.267, 4.969, 6.687], [10.402, 2.577, 6.598], [9.43, 6.233, 9.073], [3.481, 10.419, 5.888], [10.253, 1.352, 8.848], [1.787, 10.241, 9.689], [5.102, 6.489, 9.737], [2.72, 5.62, 6.367], [5.445, 8.43, 13.264], [6.154, 3.447, 11.507], [5.856, 1.902, 9.274], [6.419, 9.732, 13.629], [2.471, 2.21, 11.831], [7.583, 8.795, 6.088], [6.082, 9.27, 6.553], [5.428, 2.234, 10.817], [6.965, 0.382, 12.592], [8.812, 7.634, 9.509], [2.229, 6.995, 5.603], [10.406, 10.497, 11.375], [9.071, 9.065, 6.744], [2.196, 9.582, 5.318], [10.496, 0.562, 17.496], [1.453, 8.596, 7.643], [3.56, 4.339, 5.7], [7.224, 7.885, 9.689], [3.37, 10.364, 7.528], [9.624, 8.095, 10.809], [4.518, 7.212, 8.426], [3.714, 2.834, 6.387], [5.315, 8.202, 11.622], [7.557, 4.498, 14.512], [9.409, 9.302, 11.843], [8.021, 1.167, 15.133], [2.605, 0.962, 12.829], [0.585, 0.777, 10.124], [3.807, 2.444, 10.967], [3.457, 1.497, 5.457], [0.587, 9.833, 21.414], [4.092, 2.059, 21.622], [0.474, 3.594, 17.737], [9.693, 7.687, 15.811], [2.32, 0.597, 19.271], [7.59, 0.587, 23.003], [5.745, 3.377, 19.767], [7.586, 9.833, 21.416], [3.831, 3.166, 17.812], [5.905, 5.953, 19.474], [2.309, 3.5, 19.86], [5.838, 6.994, 23.434], [7.402, 4.58, 19.304], [4.09, 0.585, 23.002], [9.547, 2.144, 18.133], [7.441, 10.371, 19.267], [2.473, 7.321, 18.019], [2.338, 8.424, 21.899], [9.339, 3.177, 21.918], [9.337, 4.551, 23.388], [2.34, 1.737, 23.438], [9.404, 7.591, 17.866], [5.839, 8.424, 21.898], [0.628, 10.037, 19.304], [0.591, 7.626, 14.294], [5.779, 2.221, 17.348], [5.779, 7.481, 18.158], [4.075, 4.63, 19.254], [3.935, 10.032, 19.341], [7.588, 5.844, 23.013], [4.088, 5.844, 23.012], [4.098, 8.687, 17.796], [9.338, 6.993, 23.434], [5.837, 9.798, 23.366], [5.873, 8.804, 19.781], [2.336, 4.551, 23.387], [5.84, 3.176, 21.919], [1.881, 6.569, 15.679], [8.54, 6.067, 18.689], [9.396, 0.696, 19.654], [0.588, 5.843, 23.012], [1.389, 9.465, 14.791], [4.086, 4.584, 21.433], [0.589, 0.587, 23.002], [9.338, 3.564, 19.736], [5.5, 0.649, 18.725], [2.448, 5.93, 19.502], [0.587, 4.585, 21.432], [5.838, 4.552, 23.387], [7.589, 4.586, 21.432], [2.343, 8.549, 19.762], [0.589, 2.062, 21.623], [9.341, 9.796, 23.367], [2.337, 6.993, 23.432], [6.318, 7.273, 13.932], [4.089, 7.307, 21.617], [0.588, 7.307, 21.615], [9.339, 8.423, 21.899], [7.633, 1.778, 18.313], [1.047, 8.845, 17.561], [2.34, 3.176, 21.918], [9.34, 1.736, 23.44], [7.588, 7.307, 21.616], [7.59, 2.062, 21.624], [6.88, 6.926, 16.544], [6.724, 4.097, 17.343], [0.787, 4.685, 19.405], [5.841, 1.736, 23.441], [2.34, 9.798, 23.367], [4.175, 6.143, 17.715], [9.676, 8.504, 19.656], [4.084, 9.832, 21.414], [9.479, 8.553, 13.297], [2.869, 6.992, 11.172], [3.042, 5.258, 14.251], [8.848, 10.33, 15.274], [4.58, 2.365, 15.67], [0.899, 4.971, 16.426], [9.784, 5.007, 15.66], [7.872, 8.462, 15.016], [0.59, 6.225, 17.928], [2.244, 3.821, 15.718], [6.022, 4.98, 12.888], [7.689, 8.954, 17.871], [3.968, 5.756, 12.418], [4.965, 5.049, 14.9], [1.205, 10.366, 16.338], [6.442, 5.251, 15.888], [9.9, 3.55, 13.478], [6.697, 1.095, 16.01], [2.564, 9.751, 13.347], [2.393, 1.208, 16.408]]}, "run_times": ["melt and quench of 2 cells with the learned potential PET-MAD, 64 runs (164 atoms): 2,019 to 6,539 s each on 4 vCPUs (AMD EPYC, Intel Xeon).", "r²SCAN relaxation, 128 runs (164 atoms): 152 to 1,283 s each on 16 vCPUs (AMD EPYC, Intel Xeon).", "HSE06 single point, 3 runs (164 atoms): 629 to 732 s each on 16 vCPUs (AMD EPYC)."]}